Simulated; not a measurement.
{"formula": "Pd15AgBi4", "space_group": "P4/mmm", "property": "Bader charges", "method": {"name": "r²SCAN, with Bader's analysis of the density", "program": "our DFT code", "known_error": "In our tests on over 100 crystals, our DFT code's and VASP's mean charges of an element differed by 0.01 e in the median, and by about 0.3 e at most, in perchlorates, where our DFT code's match a calculation with all the electrons."}, "notes": ["Sites are numbered by element in the order of the structure's list, and are given only where an element's atoms differ by 0.05 e or more.", "A Bader charge is not an oxidation state: in a salt it's usually smaller, and in an alloy it also counts how the atoms share the space.", "Our own script averages the atoms' charges, and gives any maximum of the density on a bond between two like atoms of a non-metal or metalloid to those atoms.", "Electrons between the atoms, as in an electride, count as an atom's unless the density has a maximum there.", "The values leave out spin–orbit coupling."], "structure": {"cell": {"a": 4.081, "c": 20.281}, "sites": [["Pd", "1a", 0, 0, 0], ["Pd", "2e", 0, 0.5, 0.5], ["Pd", "2g", 0, 0, 0.2017], ["Pd", "2g", 0, 0, 0.4005], ["Pd", "4i", 0, 0.5, 0.0953], ["Pd", "4i", 0, 0.5, 0.2985], ["Ag", "1c", 0.5, 0.5, 0], ["Bi", "2h", 0.5, 0.5, 0.1879], ["Bi", "2h", 0.5, 0.5, 0.3967]], "relaxed_in": "r²SCAN", "starting_structure": "a calculated one from the Alexandria database"}, "values": {"mean_charges_e": {"Pd": -0.19, "Ag": 0.11, "Bi": 0.69}, "charges_of_unlike_sites_e": {"Pd1": -0.09, "Pd2": -0.21, "Pd3": -0.22, "Pd4": -0.22, "Pd5": -0.17, "Pd6": -0.2}, "mean_basin_volumes_Å3": {"Pd": 16.5, "Ag": 15.5, "Bi": 18.6}}, "ground_state": {"method": "r²SCAN", "program": "our DFT code", "energy_above_hull_meV_per_atom": 6, "magnetic_order": "none"}, "run_times": {"this_property": ["Our DFT code, r²SCAN single point with Bader charges (20 atoms, 676 k-points): 44 s on 16 vCPUs (Intel Xeon)."]}}